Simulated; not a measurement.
{"formula": "ScPdGa2", "space_group": "Cmcm", "property": "surface energy and work function", "of": {"face": "(0 1 0)", "termination": "Pd, with 2 Ga at 0.73 Å beneath it as cut"}, "method": {"name": "r²SCAN on a slab", "program": "dft", "known_error": "In our r²SCAN tests, work functions were 0.2 eV too low on average and up to 0.7 (37 faces of 16 crystals), and five elements' mean surface energies within 21% of measurement; compounds' are untested."}, "notes": ["The surface stress is rough: in our test on one face of a metal, it went from 0.8 to 1.9 N/m with the mesh and the thickness.", "The cut breaks 14.6 Pd–Ga (2.56 Å), 14.6 Sc–Ga (3.11 Å) and 14.6 Sc–Pd (2.99 Å) bonds per nm², for the two new faces together.", "The slab is bare and stoichiometric. A learned potential (PET-OMat) chose its cut and starting positions, from which r²SCAN relaxed it. A reconstruction may have been missed, and no other thickness was tried."], "values": {"surface_energy_J_per_m2": 1.31, "work_function_eV": 4.53, "tensile_surface_stress_averaged_over_directions_N_per_m": 1.6, "outer_atoms_move_out_from_slab_middle_A": {"Pd": -0.25}}, "structure": {"cell": {"a": 4.252, "b": 9.793, "c": 6.449}, "sites": [["Sc", "4c", 0, 0.0842, 0.25], ["Pd", "4c", 0, 0.7982, 0.25], ["Ga", "8f", 0, 0.3725, 0.0496]], "relaxed_in": "r²SCAN", "starting_structure": "a calculated one from the Alexandria database", "slab": {"atoms": 24, "thickness_A": 14.7, "surface_cell": {"a": 4.25, "b": 6.45, "gamma": 90.0}}}, "ground_state": {"method": "r²SCAN", "program": "dft", "energy_above_hull_meV_per_atom": 0, "magnetic_order": "none"}, "notes_on_the_results": {"notes": ["Another cut of this face gives 1.32 J/m²."]}, "run_times": {"this_property": ["The learned potential PET-OMat, first guess at the structure, which DFT may not use (8 atoms): 8 s on 4 vCPUs (AMD EPYC).", "The learned potential PET-OMat, screening and relaxations of candidate slabs, 3 runs (at most 112 atoms): from 33 s (1 face) to 2.0 min (13 faces) on 16 vCPUs, summing to 3.2 min.", "r²SCAN relaxation in a fixed cell, 4 runs (cell with vacuum): from 15 s (24 atoms, 54 k-points, 4 steps) to 48 s (16 atoms, 81 k-points, 5 steps) on 16 vCPUs, summing to 1.9 min.", "r²SCAN single point, 7 runs: from 8 s (8 atoms, 1,859 k-points) to 29 s (24 atoms, 117 k-points, cell with vacuum) on 16 vCPUs (AMD EPYC), summing to 2.2 min.", "Together these used 2.0 vCPU-hours.", "These runs were for 4 cuts of its faces together."]}}